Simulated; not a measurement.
{"formula": "NaAgS2O3·H2O", "space_group": "Pc", "property": "electric field gradients and quadrupole couplings", "method": {"name": "r²SCAN", "program": "dft", "known_error": "In our tests on 74 crystals, 83 quadrupole couplings of various elements lay typically 10% from the measured ones, and within 25% four times in five, though small ones can be far off."}, "notes": ["The gradients are for atoms at rest. Vzz is the tensor's principal value of largest size. A coupling is the size of eQVzz/h, for the isotope's tabulated quadrupole moment Q (Stone, IAEA, INDC(NDS)-0833, 2021). A site's number counts its element's sites in the structure's order.", "Our tests had no ²H. Where water or a CH₃, NH₃ or NH₄ group turns, a measured coupling is an average, and can be far smaller.", "The remaining notes are on the crystal's structure and ground state.", "r²SCAN puts Cu's and Ag's filled d levels too high, so such a compound's gap is typically 0.8 to 1.5 eV too narrow, and can close."], "caution": "Some of these results are doubtful; see the notes after them.", "values": {"sites": {"Na1": {"Vzz_1e21_V_per_m2": 0.42, "asymmetry": 0.31, "Vzz_axis": "at 19° to its shortest bond (to O)", "isotope": "23Na", "quadrupole_coupling_size_MHz": 1.06, "highest_NQR_line_MHz": 0.538}, "Na2": {"Vzz_1e21_V_per_m2": 0.92, "asymmetry": 0.58, "Vzz_axis": "towards a neighbouring O", "isotope": "23Na", "quadrupole_coupling_size_MHz": 2.31, "highest_NQR_line_MHz": 1.22}, "Ag1": {"Vzz_1e21_V_per_m2": 11.8, "asymmetry": 0.7}, "Ag2": {"Vzz_1e21_V_per_m2": 13.4, "asymmetry": 0.34}, "H1": {"Vzz_1e21_V_per_m2": 3.99, "asymmetry": 0.09, "isotope": "2H", "quadrupole_coupling_size_MHz": 0.276, "highest_NQR_line_MHz": 0.213}, "H2": {"Vzz_1e21_V_per_m2": 3.83, "asymmetry": 0.11, "isotope": "2H", "quadrupole_coupling_size_MHz": 0.264, "highest_NQR_line_MHz": 0.205}, "H3": {"Vzz_1e21_V_per_m2": 3.66, "asymmetry": 0.11, "isotope": "2H", "quadrupole_coupling_size_MHz": 0.253, "highest_NQR_line_MHz": 0.196}, "H4": {"Vzz_1e21_V_per_m2": 4.01, "asymmetry": 0.09, "isotope": "2H", "quadrupole_coupling_size_MHz": 0.277, "highest_NQR_line_MHz": 0.214}, "S1": {"Vzz_1e21_V_per_m2": -0.51, "asymmetry": 0.28, "isotope": "33S", "quadrupole_coupling_size_MHz": 0.848, "highest_NQR_line_MHz": 0.429}, "S2": {"Vzz_1e21_V_per_m2": 21.6, "asymmetry": 0.23, "isotope": "33S", "quadrupole_coupling_size_MHz": 36.2, "highest_NQR_line_MHz": 18.3}, "S3": {"Vzz_1e21_V_per_m2": -0.93, "asymmetry": 0.56, "isotope": "33S", "quadrupole_coupling_size_MHz": 1.56, "highest_NQR_line_MHz": 0.82}, "S4": {"Vzz_1e21_V_per_m2": 21.6, "asymmetry": 0.27, "isotope": "33S", "quadrupole_coupling_size_MHz": 36.3, "highest_NQR_line_MHz": 18.4}, "O1": {"Vzz_1e21_V_per_m2": 13.1, "asymmetry": 0.14, "isotope": "17O", "quadrupole_coupling_size_MHz": 8.12, "highest_NQR_line_MHz": 2.43}, "O2": {"Vzz_1e21_V_per_m2": -13.3, "asymmetry": 0.88, "isotope": "17O", "quadrupole_coupling_size_MHz": 8.2, "highest_NQR_line_MHz": 2.21}, "O3": {"Vzz_1e21_V_per_m2": 13.3, "asymmetry": 0.16, "isotope": "17O", "quadrupole_coupling_size_MHz": 8.21, "highest_NQR_line_MHz": 2.45}, "O4": {"Vzz_1e21_V_per_m2": 12.9, "asymmetry": 0.1, "isotope": "17O", "quadrupole_coupling_size_MHz": 8.01, "highest_NQR_line_MHz": 2.4}, "O5": {"Vzz_1e21_V_per_m2": 13.2, "asymmetry": 0.18, "isotope": "17O", "quadrupole_coupling_size_MHz": 8.16, "highest_NQR_line_MHz": 2.43}, "O6": {"Vzz_1e21_V_per_m2": -13.0, "asymmetry": 0.9, "isotope": "17O", "quadrupole_coupling_size_MHz": 8.07, "highest_NQR_line_MHz": 2.17}, "O7": {"Vzz_1e21_V_per_m2": 13.4, "asymmetry": 0.13, "isotope": "17O", "quadrupole_coupling_size_MHz": 8.26, "highest_NQR_line_MHz": 2.47}, "O8": {"Vzz_1e21_V_per_m2": 12.9, "asymmetry": 0.14, "isotope": "17O", "quadrupole_coupling_size_MHz": 7.98, "highest_NQR_line_MHz": 2.39}}}, "structure": {"cell": {"a": 7.712, "b": 9.174, "c": 7.729, "beta": 96.8}, "sites": [["Na", "2a", 0, 0.0117, 0], ["Na", "2a", 0.4916, 0.0572, 0.5101], ["Ag", "2a", 0.0295, 0.4344, 0.0439], ["Ag", "2a", 0.5363, 0.4487, 0.8248], ["H", "2a", 0.1489, 0.2062, 0.2972], ["H", "2a", 0.2853, 0.1993, 0.1678], ["H", "2a", 0.6766, 0.176, 0.821], ["H", "2a", 0.7792, 0.2215, 0.6736], ["S", "2a", 0.2005, 0.2, 0.7333], ["S", "2a", 0.2117, 0.4203, 0.7925], ["S", "2a", 0.7052, 0.2003, 0.1974], ["S", "2a", 0.7211, 0.4164, 0.1219], ["O", "2a", 0.0217, 0.1506, 0.7517], ["O", "2a", 0.1605, 0.1929, 0.1747], ["O", "2a", 0.236, 0.1812, 0.5515], ["O", "2a", 0.3302, 0.1265, 0.8559], ["O", "2a", 0.5286, 0.1737, 0.2442], ["O", "2a", 0.6605, 0.2109, 0.7011], ["O", "2a", 0.7344, 0.1113, 0.0438], ["O", "2a", 0.8394, 0.1762, 0.3438]], "relaxed_in": "r²SCAN", "starting_structure": "a calculated one from the Materials Project"}, "ground_state": {"method": "r²SCAN", "program": "dft", "energy_above_hull_meV_per_atom": 47, "magnetic_order": "none"}, "notes_on_the_results": {"notes": ["Where the asymmetry is near 1, Vzz's sign and axis say little."]}, "run_times": {"this_property": ["r²SCAN single point with electric field gradients (40 atoms, 90 k-points): 33 s on 16 vCPUs (AMD EPYC)."]}}